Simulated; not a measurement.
{"formula": "Ba(NH3)2S2", "space_group": "P-1", "property": "band gap", "method": {"name": "HSE06, without phonons or spin–orbit coupling, but for the values that name the coupling", "program": "dft", "known_error": "In our tests on 150 semiconductors to which it gave 1 to 4 eV, HSE06 missed the measured gap by 0.3 eV on average, and was up to about 1 eV too narrow in ionic ones."}, "notes": ["Coordinates of k are in the reciprocal axes of the conventional cell."], "values": {"band_gap_eV": 2.86, "gap_type": "indirect", "valence_top_at": "zone-boundary point k = (0, 0.5, 0.5)", "conduction_bottom_at": "zone-boundary point k = (0, 0, 0.5)", "least_direct_gap_eV": 3.13, "least_direct_gap_at": "Γ", "band_gap_with_spin_orbit_eV": 2.86}, "structure": {"cell": {"a": 4.398, "b": 4.39, "c": 7.769, "alpha": 72.56, "beta": 82.13, "gamma": 89.91}, "sites": [["Ba", "1a", 0, 0, 0], ["N", "2i", 0.1934, 0.1951, 0.5955], ["H", "2i", 0.1566, 0.3377, 0.4708], ["H", "2i", 0.2446, -0.0223, 0.5812], ["H", "2i", 0.3881, 0.2828, 0.6245], ["S", "2i", 0.4533, 0.4141, 0.1437]], "relaxed_in": "r²SCAN+rVV10", "starting_structure": "a calculated one from the Alexandria database"}, "ground_state": {"method": "r²SCAN+rVV10", "program": "dft", "energy_above_hull_meV_per_atom": 12, "band_gap_eV": 2.17, "magnetic_order": "none"}, "notes_on_the_results": {"notes": ["Spin–orbit coupling doesn't change the gap in r²SCAN on this structure, and so is taken not to change HSE06's."]}, "run_times": {"this_property": ["HSE06 single point with band energies (11 atoms, 72 k-points, bands at 3 k-points): 24 s on 16 vCPUs (Intel Xeon).", "r²SCAN single point (11 atoms, 72 k-points): 10 s on 4 vCPUs (Intel Xeon).", "r²SCAN single point (11 atoms, 280 k-points): 4 s on 16 vCPUs (AMD EPYC).", "r²SCAN single point with band energies (11 atoms, 72 k-points, bands at 250 k-points): 16 s on 16 vCPUs (Intel Xeon).", "r²SCAN single point with band energies (11 atoms, 72 k-points, bands at 44 k-points): 20 s on 4 vCPUs (Intel Xeon).", "r²SCAN+SOC single point with band energies (11 atoms, 72 k-points, with a search for the band edges over many further k-points): 21 s on 16 vCPUs (Intel Xeon).", "Together these used 19 vCPU-minutes.", "Of these, the runs added for a study of the band edges with spin–orbit coupling (methods run: r²SCAN, r²SCAN+SOC) used 13 vCPU-minutes.", "A calculation may also rest on runs that weren't added for it."]}}